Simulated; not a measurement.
{"formula": "CaCd2TeO6", "space_group": "P2_1/c", "property": "Bader charges", "method": {"name": "r²SCAN, with Bader's analysis of the density", "program": "our DFT code", "known_error": "In our tests on over 100 crystals, our DFT code's and VASP's mean charges of an element differed by 0.01 e in the median, and by about 0.3 e at most, in perchlorates, where our DFT code's match a calculation with all the electrons."}, "notes": ["A Bader charge is not an oxidation state: in a salt it's usually smaller, and in an alloy it also counts how the atoms share the space.", "Our own script averages the atoms' charges, and gives any maximum of the density on a bond between two like atoms of a non-metal or metalloid to those atoms.", "The values leave out spin–orbit coupling.", "The remaining notes are on the crystal's structure and ground state.", "The gap of an oxide of Zn, Cd, In or tetravalent Sn in r²SCAN is often half the real one."], "structure": {"cell": {"a": 5.54, "b": 5.706, "c": 9.772, "beta": 124.48}, "sites": [["Ca", "2a", 0, 0, 0], ["Cd", "4e", 0.2503, 0.0438, 0.74], ["Te", "2d", 0.5, 0, 0.5], ["O", "4e", 0.1608, 0.0771, 0.2785], ["O", "4e", 0.2587, 0.6724, 0.0468], ["O", "4e", 0.4196, 0.2222, 0.0822]], "relaxed_in": "r²SCAN", "starting_structure": "a calculated one from the Alexandria database"}, "values": {"mean_charges_e": {"Ca": 1.61, "Cd": 1.33, "Te": 3.43, "O": -1.28}, "mean_basin_volumes_Å3": {"Ca": 11.3, "Cd": 14.7, "Te": 8.4, "O": 13.1}}, "ground_state": {"method": "r²SCAN", "program": "our DFT code", "energy_above_hull_meV_per_atom": 3, "magnetic_order": "none"}, "run_times": {"this_property": ["Our DFT code, r²SCAN single point with Bader charges (20 atoms, 150 k-points): 19 s on 16 vCPUs (Intel Xeon)."]}}